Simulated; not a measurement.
{"material": "amorphous Sb₈Te₈₂Se₁₀", "family": "selector and phase-change alloys", "design": {"base": "Te", "second": "Sb", "second_percent": 8, "third": "Se", "third_percent": 10, "fourth": null, "fourth_percent": 0}, "nominal_atomic_percent": {"Sb": 8.0, "Se": 10.0, "Te": 82.0}, "method": "One cell of this glass. A learned potential (a NEP) made a melt of about 100 atoms at 1400 K. The DFT code then cooled it on r²SCAN+rVV10's own forces, from 1200 to 300 K at 14 K/ps under 0.3 GPa, at Γ, with large-core PAW datasets, a cutoff of 300 eV, a smearing of 0.15 eV, steps of 10 fs and a loose convergence of the electrons. It then relaxed the atoms and the volume at 0 K, with its usual datasets. One cell's values scatter about the glass's. The load was chosen to bring six trial glasses near their measured densities when a learned potential cooled them. So fast a quench leaves more disorder than a real glass has, and the composition may really crystallise or unmix. The DFT code calculated the cells in r²SCAN+rVV10 at Γ, without spin. A cell counts as relaxed if no force is over 0.15 eV/Å. A learned potential proposes how the ions follow a strain or a field, and directions in which it slides are pinned. That can leave one cell's modulus a fifth too high. The moduli are Voigt's averages, an upper bound. Neighbours are counted within 0.4 Å of the sum of their covalent radii but not across four-membered rings, and their means are over the atoms. The mean bond length averages each kind of bond's median. The formation energy is from the elements' crystals, in the same build and at the same cutoff but on their own k-meshes, with no correction. The electrons' responses are plain r²SCAN's. ε∞ and the Born charges are by perturbation theory, on a shifted 2×2×2 mesh. The spectrum is the DFT code's, of independent electrons on a 2×2×2 mesh, with the empty bands raised by HSE06's shift. Tauc's line is fitted where α is 100,000 to 400,000 per cm. The index is at 1550 nm, from that spectrum alone. The index leaves out the defects' absorption, below the Tauc gap or under 0.25 eV in r²SCAN. A nearly gapless cell's index can be a fifth from the others'. In plain r²SCAN this cell's gap is 0.76 eV at Γ, but 0.58 eV on the spectrum's mesh, so a gap at Γ overstates its band gap.", "check_against_measurements": "None of these values has been checked against measurements.", "atoms_in_the_cell": {"Sb": 8, "Se": 10, "Te": 82}, "density_g_per_cm3": 5.571, "youngs_modulus_gpa": null, "mean_coordination": 2.22, "mean_bond_length_angstrom": 2.779, "formation_energy_ev_per_atom": 0.078, "static_dielectric_constant": 28.09, "refractive_index": 4.29, "tauc_gap_ev": 0.776, "bulk_modulus_gpa": null, "shear_modulus_gpa": null, "electronic_dielectric_constant": 15.977, "hse06_gap_between_levels_at_gamma_ev": 1.087, "failures": [], "structure_relaxed_by_dft": {"cubic_cell_side_angstrom": 15.389, "positions_angstrom": {"Sb": [[2.075, 7.351, 8.372], [7.825, 7.595, 3.381], [3.438, 14.53, 0.374], [7.1, 4.361, 6.635], [1.554, 11.979, 7.979], [10.102, 10.565, 7.7], [0.504, 3.118, 10.368], [14.046, 1.914, 5.213]], "Se": [[8.432, 2.686, 8.082], [3.89, 13.263, 7.966], [13.672, 7.617, 2.377], [3.058, 2.87, 10.69], [2.879, 6.153, 10.519], [11.638, 11.094, 5.662], [0.988, 13.693, 15.289], [7.961, 11.761, 6.686], [0.704, 14.271, 6.772], [3.834, 12.756, 11.66]], "Te": [[13.46, 5.469, 8.461], [6.679, 1.186, 12.003], [0.579, 4.144, 2.047], [11.221, 7.389, 3.061], [7.535, 0.382, 5.686], [6.057, 1.611, 8.985], [0.476, 5.512, 11.88], [10.016, 14.554, 6.149], [4.939, 3.103, 15.305], [13.171, 13.5, 8.701], [0.07, 0.801, 2.493], [6.716, 0.296, 0.293], [9.278, 5.858, 14.975], [3.587, 9.661, 9.327], [14.037, 10.834, 14.596], [10.747, 7.246, 9.064], [3.776, 7.992, 2.112], [4.857, 7.098, 13.744], [3.897, 10.582, 15.281], [3.226, 0.22, 8.936], [12.209, 1.499, 3.083], [9.48, 6.938, 6.585], [8.621, 2.112, 1.117], [5.947, 4.524, 13.225], [2.795, 4.12, 3.707], [7.194, 14.461, 8.443], [5.613, 5.313, 9.008], [7.886, 9.262, 1.07], [2.198, 9.136, 11.693], [6.045, 13.807, 4.217], [11.649, 14.969, 12.411], [2.794, 6.396, 15.352], [13.71, 9.696, 8.054], [13.636, 6.641, 15.268], [3.479, 14.396, 5.073], [12.323, 3.007, 14.239], [10.977, 5.272, 4.967], [14.321, 14.648, 11.872], [8.621, 9.619, 12.439], [0.226, 8.561, 14.617], [12.97, 4.962, 12.429], [7.118, 7.06, 10.655], [5.915, 9.524, 4.185], [11.312, 4.609, 0.942], [13.298, 0.905, 8.924], [14.033, 4.584, 4.02], [9.532, 12.799, 14.539], [14.365, 8.111, 5.87], [11.864, 13.389, 0.487], [10.932, 14.402, 3.558], [9.083, 2.338, 12.856], [10.312, 8.456, 0.082], [9.439, 5.579, 10.841], [1.574, 11.809, 12.193], [0.145, 10.07, 4.316], [14.547, 7.649, 9.957], [0.581, 4.29, 7.811], [3.465, 12.189, 2.119], [2.45, 10.435, 5.769], [7.787, 10.933, 10.162], [15.065, 13.494, 2.907], [11.262, 8.834, 11.937], [2.473, 1.975, 14.506], [10.665, 12.632, 9.609], [6.397, 9.685, 6.92], [5.512, 12.215, 13.672], [7.331, 3.148, 3.386], [15.012, 0.286, 14.467], [11.913, 10.899, 1.81], [7.68, 13.185, 1.15], [6.063, 5.521, 2.581], [13.932, 13.795, 5.451], [2.398, 6.799, 4.281], [10.804, 1.661, 10.739], [7.309, 13.792, 11.356], [12.747, 11.139, 12.149], [3.061, 0.477, 11.872], [9.904, 11.195, 3.747], [4.996, 2.466, 6.321], [12.001, 2.607, 7.087], [2.982, 0.739, 2.73], [4.353, 6.521, 6.71]]}}, "notes_on_the_results": {"why_null": "Values of youngs_modulus_gpa, bulk_modulus_gpa and shear_modulus_gpa that aren't known to be sound are left out."}, "run_times": ["melt and quench on a learned NEP in LAMMPS, and an anneal on PET-MAD-S 1.6, of which only 4 hot melts are used here, 6 runs (100 atoms): 647 to 1,636 s each on 4 vCPUs (AMD EPYC, Intel Xeon).", "r²SCAN+rVV10 dynamics in the DFT code, for one of a quench's four stages, 16 runs (100 atoms): 173 to 319 s each on one H100.", "r²SCAN+rVV10 relaxation, 4 runs (100 atoms): 497 to 742 s each on 8 vCPUs (Intel Xeon).", "r²SCAN optical spectrum and HSE06 levels in the DFT code, 4 runs (100 atoms): 212 to 355 s each on 16 vCPUs (Intel Xeon).", "r²SCAN+rVV10 elastic constants in the DFT code, with the ions' moves proposed by the learned potential PET-MAD-S 1.6, 4 runs (100 atoms): 269 to 547 s each on 16 vCPUs (AMD EPYC).", "r²SCAN response to a field in the DFT code, 2 runs (100 atoms): 29 to 50 s each on one H100.", "r²SCAN+rVV10 force constants in the DFT code, along moves proposed by the learned potential PET-MAD-S 1.6, 2 runs (100 atoms): 164 to 237 s each on 16 vCPUs (AMD EPYC, Intel Xeon)."]}